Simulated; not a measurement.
{"formula": "C8H8AgN3O3", "space_group": "P-1", "property": "orbital make-up of the electronic states", "method": {"name": "r²SCAN+rVV10, with Löwdin's projections of the states", "program": "our DFT code", "known_error": "In our tests on 61 crystals, our DFT code and VASP agreed within 0.05 eV on a centre and 1 point on a share nine times in ten, but another choice of orbitals often changes a share by 10 to 60% of itself, and typically moves a centre by 0.1 eV, or by 0.3 for an early metal's d and 0.7 for a metal's p."}, "notes": ["Our DFT code projects the states on free atoms' orbitals, made orthogonal by Löwdin's method, and our own script averages over energy, so counts and shares are approximate.", "A shell's centre is the mean energy of the middle 80% of its filled states, over all its element's atoms, and its marks are the means around their 10% and 90% points. Its count includes its share of the bonds, so a formally empty shell has one too.", "Energies are from the valence-band top, and states are counted down to −12 eV. A shell may have gaps between its marks, so its centre is a mean and needn't be a level. Weight in a distant band can pull a mark far out, and the centre too.", "The shares of the highest filled and the lowest empty state are means over any states that are degenerate with them. Those within 0.3 eV can differ, since a flatter band nearby can outweigh that state.", "The rest of the states lies in shells that aren't named, such as most elements' outer s, or in no orbital, as between the atoms. Most metals' empty p shells aren't projected on, so their neighbours' counts and shares take in part of that weight.", "The remaining notes are on the crystal's structure and ground state.", "r²SCAN+rVV10 puts Cu's and Ag's filled d levels too high, so such a compound's gap is typically 0.6 to 1.1 eV too narrow, and can close."], "caution": "Some of these results are doubtful; see the notes after them.", "structure": {"cell": {"a": 6.691, "b": 8.008, "c": 9.38, "alpha": 70.16, "beta": 73.38, "gamma": 73.57}, "sites": [["Ag", "2i", 0.0315, 0.3492, 0.1977], ["C", "2i", 0.1851, 0.3068, 0.5006], ["C", "2i", 0.2336, 0.0723, 0.9868], ["C", "2i", 0.2343, 0.908, 0.1036], ["C", "2i", 0.3149, 0.0775, 0.8301], ["C", "2i", 0.3206, 0.3455, 0.588], ["C", "2i", 0.3178, 0.7519, 0.0572], ["C", "2i", 0.4066, 0.9196, 0.7834], ["C", "2i", 0.4039, 0.758, 0.8995], ["O", "2i", 0.0937, 0.1748, 0.568], ["O", "2i", 0.1847, 0.4084, 0.3656], ["O", "2i", 0.1986, 0.8123, 0.575], ["N", "2i", 0.1584, 0.2469, 0.9941], ["N", "2i", 0.1857, 0.3559, 0.8536], ["N", "2i", 0.2799, 0.257, 0.7528], ["H", "2i", 0.0946, 0.8225, 0.5137], ["H", "2i", 0.1661, 0.904, 0.224], ["H", "2i", 0.1773, 0.9347, 0.5829], ["H", "2i", 0.2906, 0.4907, 0.5729], ["H", "2i", 0.3153, 0.6223, 0.1447], ["H", "2i", 0.4882, 0.2985, 0.5376], ["H", "2i", 0.4741, 0.9228, 0.6632], ["H", "2i", 0.4692, 0.6324, 0.8676]], "relaxed_in": "r²SCAN+rVV10", "starting_structure": "a measured one from the Crystallography Open Database"}, "values": {"filled_shells": {"Ag 4d": {"electrons_per_atom": 9.9, "centre_eV": -1.52, "lower_mark_eV": -3.5, "upper_mark_eV": -0.4}, "C 2p": {"electrons_per_atom": 2.7, "centre_eV": -5.4, "lower_mark_eV": -10.0, "upper_mark_eV": -1.3}, "O 2p": {"electrons_per_atom": 4.8, "centre_eV": -3.76, "lower_mark_eV": -7.7, "upper_mark_eV": -1.0}, "N 2p": {"electrons_per_atom": 3.1, "centre_eV": -5.54, "lower_mark_eV": -10.6, "upper_mark_eV": -1.2}, "H 1s": {"electrons_per_atom": 0.6, "centre_eV": -6.29, "lower_mark_eV": -9.7, "upper_mark_eV": -3.6}}, "shares_within_0.3_eV_of_the_valence_band_top_percent": {"Ag 4d": 45, "O 2p": 24, "C 2p": 13, "N 2p": 12, "the rest": 7}, "shares_within_0.3_eV_of_the_conduction_band_bottom_percent": {"N 2p": 52, "C 2p": 41, "Ag 4d": 1, "H 1s": 1, "O 2p": 1, "the rest": 4}, "shares_of_the_highest_filled_state_percent": {"Ag 4d": 36, "O 2p": 24, "C 2p": 20, "N 2p": 14, "the rest": 6}, "shares_of_the_lowest_empty_state_percent": {"N 2p": 60, "C 2p": 33, "Ag 4d": 1, "H 1s": 1, "the rest": 4}}, "ground_state": {"method": "r²SCAN+rVV10", "program": "our DFT code", "energy_above_hull_meV_per_atom": 258, "magnetic_order": "none"}, "notes_on_the_results": {"notes": ["What a shell has below the lowest energy that is counted, as in the 2s bands of N, O and F, is left out, so its count can be short. That limit may run through a band here, so the marks and centres of C 2p and N 2p may depend on it.", "The remaining notes are on the crystal's structure and ground state.", "Its volume ends 5% smaller than in the measured structure from which it began. The calculation leaves out thermal and zero-point expansion."]}, "run_times": {"this_property": ["Our DFT code, r²SCAN+rVV10 single point with density of states (46 atoms, 48 k-points, 504-point k-mesh for the density of states): 2.1 min on 16 vCPUs (Intel Xeon)."]}}